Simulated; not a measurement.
{"title": "Selective deposition: MoCl₅ [molybdenum pentachloride] on a layer of the inhibitor AcOH [acetic acid] on amorphous HfO₂ with 6.7 OH per nm²", "layer": {"each_molecule_binds_by": "AcOH + OH* → C₂H₃O₂* + H₂O", "note": "The layer is taken as given here, whether or not it would form and last at a process's temperature."}, "notation": "A star marks what is bound to the surface, and an inhibitor's group is written as its formula in square brackets.", "series": [{"series": "Selective deposition: MoCl₅ [molybdenum pentachloride] on a layer of AcOH [acetic acid] on each surface", "what_changes": "the surface"}, {"series": "Selective deposition: each precursor on a layer of AcOH [acetic acid] on amorphous HfO₂ with 6.7 OH per nm²", "what_changes": "the precursor"}, {"series": "Selective deposition: MoCl₅ [molybdenum pentachloride] on a layer of each inhibitor on amorphous HfO₂ with 6.7 OH per nm²", "what_changes": "the inhibitor"}], "method": {"slab": "The slab was cut from a glass that the learned potential PET-MAD-S 1.6 quenched from the melt, and that r²SCAN+rVV10 relaxed to zero stress. Its lower part is held, and carries three split water molecules. That potential placed the water, and annealed the slab, and r²SCAN+rVV10 then chose among several forms. Learned potentials proposed the layer's packing. For this record DFT relaxed all but the 49 held atoms of the slab's 145 (Hf₂₈C₁₆H₃₀O₇₁), in a periodic cell of 11.05 by 10.82 Å at 92° (1.19 nm²) that is 30 Å high. Those atoms and that height are the full layer's.", "dft": "Plane-wave PAW DFT, with a cutoff of 540 eV (around which the plane waves fade out), the Γ point alone, Gaussian smearing of 0.01 eV and a dipole correction. Each gas is one molecule in a box, at the same cutoff. Structures were converged on r²SCAN+rVV10's own forces, to 0.05 eV/Å, or at worst 0.1, unless a doubt says otherwise, by our optimiser, in which a learned potential only chooses the next point. Each energy is then a single point with a search for lower electronic states, magnetic ones included. The values in HSE06-D3(BJ), optB88-vdW and rev-vdW-DF2 are such single points on r²SCAN+rVV10's structures, and not those methods' own minima or saddles.", "search": "The structures were proposed by the potential PET-MAD (PET-MAD-S 1.6, learned from r²SCAN without spin), with D3(BJ) added. For binding, the whole precursor was dropped on the layer from up to 32 starts, and the lowest were briefly annealed with the layer. A reaction's own start counts as bound too, unless the potential's way in to it has a hump that would hinder it. A lower start behind such a hump is noted, or listed as a reaction if it binds by over 1.8 eV. Each search's energies count from the lowest, in DFT, of a few forms of the layer alone, among them any lower one that it had itself made. These reactions were searched, unless a note says otherwise: the sort that is fastest on the clean face and up to two others, at the roomiest places that the layer leaves, and the likeliest of a few sorts of attack on the inhibitor. For each, the precursor was lowered into the layer from up to 32 starts, held with its bonds half made, and annealed. The lowest structures were climbed to saddles, or scanned along those bonds. Where the top was low, the precursor was also drawn back out by stages, to look for a higher point on its way in. DFT then converged the best path's top and its products, but didn't follow the path between them. A saddle has a negative curvature in DFT along the reacting bonds, and may have soft unstable motions besides. Where none was reached, the top is a structure that springs held, without the springs' energy, which can lie above or below the true saddle. Where the way in has a top too, the values are for the one whose free energy at 500 K is estimated to be higher, and each rate takes whichever is higher by its own method and temperature. One search or more was repeated with springs that keep the face's reacting atoms or the attacked inhibitor in place, as its first path had strayed. That can also bar a real path, such as one that pulls an atom out of the face. A second learned potential also annealed some of the best structures, and its structure is used where DFT found that clearly lower. A lower pose or path, or another reaction altogether, may exist.", "warnings": "The optimiser's points go through the program's interface for dynamics, which can warn of a trajectory's energy whenever the search jumps to an unrelated structure. A real change of electronic state at a given structure shows against its single point, and is then listed as a doubt.", "states": "All of these are r²SCAN+rVV10's, unless a key names another method. An atom's number is its place in the cell, and a bonded neighbour is any atom within about 1.3 times the sum of the covalent radii, which at a saddle can be a mere contact. Energies count from the surface before the step, with any arriving gas far away. Atoms' moments are Hirshfeld's. A slab's gap and edges are those of the whole thin slab at its k-points, surface states and underside included, so they aren't the material's own. The dipole is the whole cell's, and is positive where its positive end is on top. The room above a site is the mean distance to the inhibitors' nearest heavy atom from points 1.5, 3 and 4.5 Å above it, each counted up to 6 Å. Positions are those of the precursor and the atoms that hold it, with the vacuum along +z.", "rates": "Rates are by transition-state theory, from each named method's energies on r²SCAN+rVV10's structures, with a value for each temperature. The spread is the range of the methods' logarithms. rev-vdW-DF2 and optB88-vdW are close kin, so their agreement shows little. Gases are ideal, with their translation, rigid rotation, symmetry number and spin. Vibrations from the clean face are r²SCAN+rVV10's harmonic ones for the same sort of state without the inhibitor, so they leave out any entropy that crowding takes. Estimated vibrations come from a rule of ours, which turns a gas's rigid motions into soft vibrations and is fitted to calculated ones, so their prefactors are only typical ones. On 919 calculated states, most of them outside that fit, it misses the free energy's thermal part by 12% on average (about 13-fold in a rate at 280 °C), and by far more with bulky ligands, so it's shifted to match a like calculated state where there is one. Every site is taken to cover 0.2 nm², to match the calculated one, to ignore its neighbours and to trap each molecule that strikes it while it's empty. Desorption follows from that by detailed balance. “At once” marks a constant over kT/h, about 10¹³ s⁻¹, where this theory fails and no spread is given. A reaction's rate is how fast an unreacted site is converted for good, if that were its only reaction. A product can fall back until its by-product leaves, or until a further step uses it up, which is assumed to take a second. Only the time that a site spends unreacted is counted, so a rate can exceed that step's. The rate includes the wait for a molecule, so it can't exceed the collisions, and methods that all reach that limit may still differ on the barrier. Tunnelling, other conformers and a weakly bound molecule's free gliding are left out, so the spread isn't the whole error. These are single steps on an ideal face, and not rates of growth."}, "known_errors": ["A second check judged r²SCAN+rVV10's mean errors by pass marks that we fixed beforehand. Its measurements are mostly of small molecules, and its desorptions mostly of weakly bound ones, near 200 K. The 55 free-energy barriers to desorption from metals were 22% off, mostly too high, which passes, but is no better than guessing one value for all (rev-vdW-DF2 was 30% off, mostly too low, and misses). Without Au and Ag r²SCAN+rVV10's error is 32%, which would miss. The 31 on bare oxides and graphite were 18% off, which passes (rev-vdW-DF2 was 29% off, and misses). The 20 prefactors of desorption were 1.5 decades off, mostly too high, which only just passes, but is no better than guessing one value for all. The 16 free-energy barriers to a first reaction on metals were 26% off, mostly too low, which misses (rev-vdW-DF2 was 26% off, mostly too low, and misses). The 14 free-energy barriers to a layer's decomposition on metals were 51% off, mostly too high, which misses, and is no better than guessing one value for all (rev-vdW-DF2 was 50% off, and misses). The worst was four times too high, in a perfect layer that left its fragments no free site, and 3 more layers gave no value. The 10 chances that a precursor reacts at a collision were 4.2 decades off, too high in 8, which misses, and is no better than guessing one value for all (rev-vdW-DF2 was 4.0 decades off, too high in 8, and misses). About half of those references are our estimates from the dose that saturates a face, whereas the calculation is for its best site. The 12 chances that H₂ or CH₄ reacts at a collision with a metal were 1.6 decades off, too high in 12, which passes (rev-vdW-DF2 was 1.0 decades off, too high in 10, and passes). The 43 full layers' densities were 27% off, which misses. On metals the outcome was right for 42 of 43 molecules that react on heating, and 18 of 27 that leave whole, which misses. Another 5 of its slowest cases hadn't ended. No rate was checked for a precursor of Mo, Ru or Hf, on a native oxide, or for any precursor on a layer.", "The layer is one packing in a small periodic cell, on an ideal slab, and a missing molecule repeats in every cell. A real layer has a range of gaps, and boundaries and dirt, and can spread aside to make room. A co-reactant can also change it, as by hydrolysing a silane's remaining ligands. So these numbers don't say whether a real film grows. No barrier in a layer has been checked against a measurement.", "Forty cases on layers were searched again, from another seed and with twice the effort. In r²SCAN+rVV10, 76 bound states moved by 0.06 eV on average (5% of the binding), and three were lower by 0.2 to 0.9 eV. 126 reactions' tops moved by 0.15 eV (13% of their mean distance from the gas's level): 12 were lower by 0.2 to 1.3 eV, and 14 higher by 0.2 to 1.0. Both searches share their potentials and their rules for sites, and can miss the same path.", "Outside the rates, energies are electronic ones, extrapolated to no smearing, with no zero-point, thermal or entropy terms and no spin–orbit coupling. They hold for this slab and coverage, and the slab's size wasn't varied for this case.", "These are calculated steps on ideal slabs, and no forecast of whether or where a film grows, even where the methods agree. A rule that we built on such steps called 22 of 50 published cases of selective deposition rightly (44%), where always saying “no selectivity” gets 25."], "doubts": ["This is one patch of 1.2 nm² of one glass, whose sites differ from each other and from other patches'."], "on_the_full_layer": {"the_layer_alone": {"room_above_the_roomiest_site_Å": 2.4, "gap_eV": {"r²SCAN+rVV10": 3.91, "HSE06-D3(BJ)": 5.05}, "band_edges_from_the_vacuum_eV": {"r²SCAN+rVV10": {"highest_filled": -5.44, "lowest_empty": -1.53}, "HSE06-D3(BJ)": {"highest_filled": -6.12, "lowest_empty": -1.07}}, "dipole_e_Å": 0.71}, "binding": {"value": {"quantity": "adsorption energy of the whole precursor, which is negative where it binds", "eV": {"r²SCAN+rVV10": -1.37, "HSE06-D3(BJ)": -1.41, "optB88-vdW": -1.38, "rev-vdW-DF2": -1.18}, "agreement": "The slab's 4 methods with dispersion agree on the sign, and span 0.23 eV, or 17% of r²SCAN+rVV10's value."}, "held_by": "bonding of its Mo to an inhibitor's O", "shortest_distances_Å": {"its Mo to an inhibitor's O": 2.09}, "height_of_its_Mo_above_the_undisturbed_layer's_highest_heavy_atom_Å": 1.4, "bader_charge_of_the_bound_molecule_e": -0.16}, "reactions": [{"sort": "scission of its Mo–Cl bond", "equation": "MoCl₅ → MoCl₄* + Cl*"}, {"sort": "an attack at the O that anchors the inhibitor, with a ligand going to the face's Hf", "equation": "[C₂H₃O₂]* + MoCl₅ → Cl* + [C₂H₃O₂]MoCl₄*", "outcome": "Its products didn't keep their bonds as DFT relaxed them."}], "not_searched": ["The layer leaves no site for exchange of its Cl with the face's O–H."], "rates": {"celsius": [250, 400, 550], "gas_pressure_Pa": 10, "log10_collisions_with_a_site_per_second": [4.1, 4.1, 4.0], "the_whole_molecule": {"vibrations": "estimated", "entropy_of_adsorption_J_per_mol_K_at_400_C_and_1_bar": -214, "desorption": {"log10_prefactor_per_second_at_400_C": 19.1, "arrhenius_activation_energy_eV_at_400_C": {"r²SCAN+rVV10": 1.3, "rev-vdW-DF2": 1.12, "optB88-vdW": 1.31, "HSE06-D3(BJ)": 1.35}, "log10_rate_constant_per_second": {"r²SCAN+rVV10": [6.5, 9.3, 11.1], "rev-vdW-DF2": [8.2, 10.7, 12.2], "optB88-vdW": [6.4, 9.2, 11.0], "HSE06-D3(BJ)": [6.1, 9.0, 10.8], "spread": [2.1, 1.7, 1.4]}}, "log10_share_of_sites_taken_if_it_did_not_react": {"r²SCAN+rVV10": [-2.3, -5.2, -7.0], "rev-vdW-DF2": [-4.1, -6.6, -8.1], "optB88-vdW": [-2.2, -5.1, -7.0], "HSE06-D3(BJ)": [-1.9, -4.9, -6.8], "spread": [2.2, 1.7, 1.3]}}, "reactions": [{"equation": "MoCl₅ → MoCl₄* + Cl*"}]}}, "run_times": ["annealing of the layer with the learned potential PET-MAD and D3(BJ), 2 runs (140 to 145 atoms): 490 to 502 s each on 16 vCPUs (AMD EPYC).", "search for the precursor's poses on the layer with the learned potential PET-MAD and D3(BJ), 2 runs (146 to 151 atoms): 673 to 819 s each on 16 vCPUs (AMD EPYC).", "search for the precursor's reaction in the layer with the learned potential PET-MAD and D3(BJ), 6 runs (146 to 151 atoms): 1,279 to 3,086 s each on 16 vCPUs (AMD EPYC, Intel Xeon).", "r²SCAN+rVV10 relaxation of a molecule in the DFT code, with the learned potential PET-MAD choosing the steps, 2 runs (2 to 6 atoms): 15 to 104 s each on 8 vCPUs (AMD EPYC).", "r²SCAN+rVV10 single point of a molecule in the DFT code, with a search for lower electronic states, 2 runs (2 to 6 atoms): 16 to 59 s each on 8 vCPUs (AMD EPYC).", "r²SCAN+rVV10 relaxation, with the learned potential PET-MAD choosing the steps, 18 runs (140 to 151 atoms): 30 to 2,497 s each on 16 vCPUs (AMD EPYC, Intel Xeon).", "anneals by molecular dynamics, and relaxations with a learned potential, and not DFT, 6 runs (146 to 151 atoms): 55 to 248 s each on one shared H100.", "r²SCAN+rVV10 single point, with a search for lower electronic states, 16 runs (140 to 151 atoms): 123 to 1,704 s each on 16 vCPUs (AMD EPYC, Intel Xeon).", "r²SCAN+rVV10 held relaxation, with the learned potential PET-MAD choosing the steps, 2 runs (146 to 151 atoms): 275 to 867 s each on 16 vCPUs (AMD EPYC, Intel Xeon).", "rev-vdW-DF2 single point, with a search for lower electronic states, 4 runs (140 to 145 atoms): 74 to 359 s each on 16 vCPUs (AMD EPYC, Intel Xeon).", "optB88-vdW single point, with a search for lower electronic states, 4 runs (140 to 145 atoms): 72 to 256 s each on 16 vCPUs (AMD EPYC, Intel Xeon).", "HSE06-D3(BJ) single point, with a search for lower electronic states, 2 runs (140 to 145 atoms): 21 to 23 s each on one H200.", "rev-vdW-DF2 single point of a molecule in the DFT code, with a search for lower electronic states, 2 runs (2 to 6 atoms): 15 to 35 s each on 8 vCPUs (AMD EPYC).", "optB88-vdW single point of a molecule in the DFT code, with a search for lower electronic states, 2 runs (2 to 6 atoms): 11 to 36 s each on 8 vCPUs (AMD EPYC).", "HSE06-D3(BJ) single point of a molecule in the DFT code, with a search for lower electronic states (6 atoms): 16 s on one H200.", "rev-vdW-DF2 single points on 2 structures in the DFT code, with a search for lower electronic states (151 atoms): 261 s on 16 vCPUs (AMD EPYC).", "optB88-vdW single points on 2 structures in the DFT code, with a search for lower electronic states (151 atoms): 249 s on 16 vCPUs (AMD EPYC).", "HSE06-D3(BJ) single points on 2 structures in the DFT code, with a search for lower electronic states (151 atoms): 77 s on one H100.", "r²SCAN+rVV10 search for a saddle in the DFT code, with the learned potential PET-MAD choosing the steps, 4 runs (146 atoms): 914 to 2,610 s each on 16 vCPUs (AMD EPYC, Intel Xeon).", "HSE06-D3(BJ) single point, with a search for lower electronic states, 2 runs (140 atoms): 1,363 to 1,886 s each on 16 vCPUs (Intel Xeon).", "HSE06-D3(BJ) single point of a molecule in the DFT code, with a search for lower electronic states (2 atoms): 14 s on 8 vCPUs (AMD EPYC).", "rev-vdW-DF2 single points on 10 structures in the DFT code, with a search for lower electronic states (146 atoms): 1,773 s on 16 vCPUs (Intel Xeon).", "optB88-vdW single points on 10 structures in the DFT code, with a search for lower electronic states (146 atoms): 2,818 s on 16 vCPUs (Intel Xeon).", "HSE06-D3(BJ) single points on 10 structures in the DFT code, with a search for lower electronic states (146 atoms): 27,689 s on 16 vCPUs (Intel Xeon)."]}